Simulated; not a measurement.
{"material": "amorphous SiO₂/largely crystalline HfO₂ with an oxide layer of 50% Be and 50% P", "family": "dipole layers between amorphous silica and largely crystalline hafnia", "design": {"dopant": "Be", "codopant": "P", "share": 50}, "added_cations_1e14_per_cm2": {"Be": 3.63, "P": 3.63}, "method": "Learned potentials made this structure. NEP89 quenched the two films, and PET-MAD relaxed them, and then, with every mass set to 25 u, melted the middle of the stack at 5000 K, held it at 3200 K for 4.5 ps, cooled it to 1400 K in 9 ps and then to 100 K, and relaxed it. r²SCAN at 500 eV (PAW, Γ point, dipole correction) then relaxed it for up to 12 steps, towards 0.12 eV/Å. Atoms tagged 0 stayed where the potentials put them, and those tagged 2 moved as one body. The undoped stacks' and crystalline oxides' values were calculated beforehand in the DFT code, with the same PAW files. A threshold shift is the vacuum step of a blank, which is the same stack with a layer of HfO₂, less this stack's. In trials with P alone, no chain of bonds joined the silica to the hafnia in 3 of 16 cells. The shift of such a cell is that of two separate faces with the oxide between them, and not of a bonded gate stack.", "check_against_measurements": "This method missed its check: for six elements, differences between mean shifts were 0.32 V off, where 0.25 was allowed and predicting no change gives 0.44. That supports a large change's direction, and not its size. The other quantities are unchecked. No measured shift was compared for Be. No measured shift was compared for P.", "limits": "There is no silicon channel, gate metal or fixed charge, and the layer was put at the interface by hand. The potentials have no explicit long-range electrostatics. PET-MAD's energies favour large dipoles more than r²SCAN's do, so it probably exaggerates differences between layers. The slab's free faces can set its gap. The melt's height is fixed by an assumed volume for each oxide, which the added thickness mostly repeats.", "note": "This is one small glass. Its step scatters from glass to glass by 0.6 to 1.2 V, depending on the layer, so only the mean of many is a prediction. A state's shares are as the DFT code divides it among the atoms, and another division would give other shares.", "zero_of_the_shifts": "The blank only adds HfO₂ to HfO₂, which should shift nothing, yet its vacuum step lies 0.26 ± 0.05 V from that of the stack with no layer, for an unknown cause. So the zero of these shifts is unsure by about that much, and those from the blank were mostly more negative than the measured ones. This layer's mean shift is negative from the blank and positive from the stack with no layer, so the calculation doesn't show which way it moves a threshold.", "threshold_shift_of_all_cells_V": {"mean": -0.254, "standard_error": 0.106, "cells": 126, "mean_from_the_stack_with_no_layer": 0.026}, "r2SCAN": {"vacuum_step_hafnia_less_silica_eV": -1.53, "slab_gap_eV": 3.917, "highest_filled_state_shares": {"Si": 0.0, "O": 0.95, "Hf": 0.05, "P": 0.0, "Be": 0.0}, "lowest_empty_state_shares": {"Si": 0.0, "O": 0.37, "Hf": 0.62, "P": 0.0, "Be": 0.0}, "threshold_shift_V": -0.01, "largest_force_left_eV_per_angstrom": 0.106, "dopants": {"Be": {"effective_coordination_number": 3.35, "oxygen_bond_angstrom": 1.585, "share_of_its_oxygens_on_Si": 0.64, "share_of_its_oxygens_on_Hf": 0.18}, "P": {"effective_coordination_number": 3.97, "oxygen_bond_angstrom": 1.537, "share_of_its_oxygens_on_Si": 0.12, "share_of_its_oxygens_on_Hf": 0.75}}, "Si_O_Si_bridges": 44, "oxygens_on_one_Si": 8, "O_O_bonds": 0}, "structure_from_the_learned_potentials": {"cell_angstrom": [10.5, 10.5, 30.0], "elements": "Si O Si O O O O Si Si Si O Si Si O O O O O Si O O O Si Si O O Si O O Si Si O Si O O O O O Si O O Si O O O O O Si Si O O O O Si Si O O O O O O Si Si O O O O Si O Si O O O Hf Hf O Hf Hf O Hf Hf O O O O O O O O O Hf Hf Hf O O O O O O O Hf Hf Hf Hf O O O O Hf O O O Hf O O Hf O O O O O Hf O O O O O Hf O O O O Hf O Hf Hf Hf Hf O O O O O Hf O O O O P Be Be O P Be O P O O P O O O O O Be O", "tags": "1111100100001101100111010101011000010011100001010010110000011100101110112221112112112111112221111212111212121111121222121121221211121111121112211111111111111111111111", "positions_angstrom": [[7.282, 6.817, 10.268], [0.927, 8.7, 13.614], [0.46, 3.575, 10.685], [3.286, 2.244, 12.384], [6.991, 0.352, 9.935], [4.228, 0.771, 6.402], [3.615, 0.023, 8.757], [10.342, 6.43, 10.542], [8.544, 1.323, 6.518], [1.654, 8.799, 7.022], [7.317, 7.693, 6.499], [6.32, 3.353, 6.554], [6.528, 4.944, 12.567], [7.004, 3.203, 10.385], [10.498, 6.438, 8.943], [9.438, 3.191, 10.323], [0.84, 2.572, 11.884], [3.289, 8.769, 6.853], [4.272, 9.977, 7.372], [6.792, 8.32, 10.296], [9.108, 9.999, 13.447], [6.358, 5.584, 14.035], [1.027, 1.058, 6.233], [5.728, 3.286, 9.441], [3.034, 5.487, 8.419], [4.568, 2.51, 10.245], [7.544, 6.204, 7.142], [0.791, 7.476, 11.318], [8.376, 9.32, 8.382], [4.105, 3.342, 11.573], [8.229, 3.105, 11.38], [3.107, 3.1, 7.528], [0.102, 6.146, 7.363], [7.594, 2.522, 5.969], [7.888, 10.376, 6.102], [8.363, 1.781, 12.283], [9.104, 5.886, 6.835], [1.35, 9.315, 8.564], [1.958, 1.396, 11.993], [9.38, 10.473, 10.677], [0.357, 5.076, 11.24], [2.081, 4.222, 8.063], [1.308, 1.248, 7.839], [0.946, 4.78, 7.056], [2.177, 1.953, 5.455], [3.317, 4.678, 11.05], [8.712, 1.345, 8.162], [6.242, 9.713, 10.864], [7.343, 9.203, 7.102], [6.665, 4.953, 6.561], [5.345, 3.847, 12.488], [1.139, 9.95, 5.975], [7.091, 9.969, 12.292], [3.899, 5.627, 9.808], [8.544, 0.18, 9.286], [5.803, 9.532, 7.494], [6.145, 2.661, 8.033], [0.892, 7.412, 6.714], [7.179, 6.339, 8.721], [8.006, 4.279, 12.477], [1.363, 3.552, 9.36], [8.577, 0.212, 12.114], [2.012, 0.276, 8.95], [4.918, 3.121, 5.717], [3.996, 7.13, 10.271], [10.025, 1.533, 5.873], [1.869, 0.687, 10.507], [1.531, 7.534, 12.737], [5.244, 4.819, 9.326], [3.613, 2.255, 6.228], [6.398, 6.03, 11.385], [8.795, 6.723, 10.832], [2.036, 9.644, 22.696], [9.042, 7.973, 23.826], [0.303, 5.536, 22.218], [0.362, 6.262, 20.331], [9.045, 2.69, 21.653], [1.06, 3.696, 17.26], [9.052, 4.547, 22.723], [3.97, 8.41, 16.587], [5.574, 7.553, 19.835], [7.293, 6.728, 23.954], [0.913, 10.498, 17.76], [7.223, 1.034, 21.324], [5.54, 1.581, 23.4], [0.875, 5.049, 15.868], [5.662, 5.765, 18.458], [3.844, 6.145, 20.29], [0.935, 7.931, 18.351], [5.076, 2.461, 19.413], [3.783, 0.245, 23.233], [7.284, 0.245, 23.245], [5.54, 7.981, 23.82], [7.383, 8.58, 20.161], [3.774, 3.732, 21.084], [8.924, 7.176, 18.162], [2.056, 1.754, 19.678], [3.795, 9.167, 24.536], [7.05, 0.545, 17.579], [9.043, 1.577, 23.416], [0.745, 0.019, 19.74], [1.987, 0.465, 16.123], [3.886, 0.615, 19.301], [3.803, 5.54, 22.216], [2.619, 4.375, 18.274], [2.042, 1.581, 23.398], [3.565, 10.485, 17.403], [2.031, 7.074, 22.019], [7.704, 5.622, 18.079], [3.898, 1.188, 21.44], [9.305, 9.776, 19.083], [7.394, 6.105, 20.173], [2.004, 2.628, 21.592], [5.553, 4.554, 22.713], [3.888, 7.856, 18.563], [0.282, 0.243, 23.243], [5.533, 7.073, 22.014], [3.792, 6.726, 23.957], [8.799, 2.082, 19.494], [0.288, 9.163, 24.545], [1.767, 0.406, 13.235], [7.39, 10.498, 19.535], [7.282, 9.166, 24.545], [2.591, 9.66, 19.967], [2.052, 4.551, 22.715], [0.293, 6.722, 23.963], [7.276, 3.592, 21.233], [7.308, 5.537, 22.216], [0.283, 3.61, 21.2], [4.713, 9.603, 11.192], [9.611, 4.399, 18.549], [5.542, 9.646, 22.684], [4.316, 4.384, 19.13], [5.414, 9.848, 19.671], [10.159, 8.862, 17.089], [9.345, 7.741, 20.056], [5.535, 2.63, 21.637], [2.039, 7.976, 23.825], [2.013, 2.416, 16.207], [0.422, 8.808, 20.779], [0.18, 1.127, 21.407], [9.046, 7.07, 22.018], [9.036, 9.64, 22.699], [2.044, 7.636, 19.916], [8.301, 9.202, 16.487], [2.499, 6.969, 16.059], [5.91, 8.949, 17.019], [5.075, 7.179, 15.371], [6.97, 9.937, 16.493], [7.416, 9.447, 13.927], [3.926, 8.284, 11.267], [9.868, 2.398, 17.243], [6.503, 6.808, 14.984], [2.424, 9.474, 13.621], [3.066, 9.542, 15.091], [8.903, 3.025, 18.257], [3.0, 8.217, 12.558], [7.528, 3.51, 17.779], [1.232, 6.474, 15.391], [7.278, 6.253, 16.19], [7.223, 7.902, 14.214], [0.035, 7.352, 15.713], [0.242, 10.125, 15.529], [6.715, 10.379, 15.058], [10.488, 9.778, 14.075], [1.45, 6.275, 13.826]]}, "structure_after_r2SCAN": {"cell_angstrom": [10.5, 10.5, 30.0], "elements": "Si O Si O O O O Si Si Si O Si Si O O O O O Si O O O Si Si O O Si O O Si Si O Si O O O O O Si O O Si O O O O O Si Si O O O O Si Si O O O O O O Si Si O O O O Si O Si O O O Hf Hf O Hf Hf O Hf Hf O O O O O O O O O Hf Hf Hf O O O O O O O Hf Hf Hf Hf O O O O Hf O O O Hf O O Hf O O O O O Hf O O O O O Hf O O O O Hf O Hf Hf Hf Hf O O O O O Hf O O O O P Be Be O P Be O P O O P O O O O O Be O", "tags": "1111100100001101100111010101011000010011100001010010110000011100101110112221112112112111112221111212111212121111121222121121221211121111121112211111111111111111111111", "positions_angstrom": [[7.319, 6.901, 10.239], [0.976, 8.888, 13.361], [0.468, 3.598, 10.687], [3.321, 2.448, 12.358], [7.011, 0.419, 9.918], [4.228, 0.771, 6.402], [3.615, 0.023, 8.757], [10.356, 6.463, 10.534], [8.544, 1.323, 6.518], [1.654, 8.799, 7.022], [7.317, 7.693, 6.499], [6.32, 3.353, 6.554], [6.627, 5.028, 12.53], [7.059, 3.36, 10.306], [10.498, 6.438, 8.943], [9.484, 3.141, 10.273], [0.864, 2.609, 11.893], [3.289, 8.769, 6.853], [4.272, 9.977, 7.372], [6.774, 8.388, 10.252], [9.113, 10.13, 13.426], [6.494, 5.66, 14.006], [1.027, 1.058, 6.233], [5.754, 3.372, 9.405], [3.034, 5.487, 8.419], [4.619, 2.622, 10.255], [7.544, 6.204, 7.142], [0.926, 7.442, 11.224], [8.376, 9.32, 8.382], [4.183, 3.504, 11.559], [8.259, 3.171, 11.312], [3.107, 3.1, 7.528], [0.102, 6.146, 7.363], [7.594, 2.522, 5.969], [7.888, 10.376, 6.102], [8.299, 1.853, 12.228], [9.104, 5.886, 6.835], [1.35, 9.315, 8.564], [2.062, 1.516, 11.958], [9.393, 10.508, 10.669], [0.27, 5.084, 11.252], [2.081, 4.222, 8.063], [1.308, 1.248, 7.839], [0.946, 4.78, 7.056], [2.177, 1.953, 5.455], [3.409, 4.848, 11.054], [8.712, 1.345, 8.162], [6.253, 9.784, 10.832], [7.343, 9.203, 7.102], [6.665, 4.953, 6.561], [5.439, 3.939, 12.481], [1.139, 9.95, 5.975], [7.099, 10.028, 12.26], [3.942, 5.729, 9.747], [8.544, 0.18, 9.286], [5.803, 9.532, 7.494], [6.145, 2.661, 8.033], [0.892, 7.412, 6.714], [7.179, 6.339, 8.721], [8.101, 4.365, 12.398], [1.418, 3.581, 9.4], [8.568, 0.294, 12.077], [2.012, 0.276, 8.95], [4.918, 3.121, 5.717], [4.056, 7.255, 10.128], [10.025, 1.533, 5.873], [1.91, 0.739, 10.508], [1.636, 7.643, 12.639], [5.261, 4.892, 9.255], [3.613, 2.255, 6.228], [6.445, 6.113, 11.359], [8.834, 6.885, 10.814], [2.387, 10.073, 22.444], [9.393, 8.402, 23.574], [0.654, 5.965, 21.966], [0.711, 6.7, 20.092], [9.404, 3.124, 21.416], [1.526, 3.828, 17.177], [9.402, 4.975, 22.472], [4.26, 8.678, 16.401], [5.898, 8.011, 19.483], [7.643, 7.156, 23.702], [1.277, 10.872, 17.461], [7.547, 1.451, 21.088], [5.891, 2.009, 23.149], [1.162, 5.295, 15.909], [6.049, 6.212, 18.237], [4.234, 6.554, 20.042], [1.203, 8.393, 18.201], [5.43, 2.848, 19.171], [4.134, 0.674, 22.981], [7.635, 0.673, 22.993], [5.89, 8.41, 23.568], [7.697, 9.014, 19.949], [4.127, 4.157, 20.833], [9.248, 7.566, 17.942], [2.321, 2.273, 19.275], [4.145, 9.596, 24.284], [7.238, 0.77, 17.339], [9.393, 2.005, 23.165], [1.016, 0.472, 19.437], [2.276, 0.724, 15.75], [4.185, 1.038, 18.972], [4.153, 5.968, 21.965], [3.102, 4.735, 17.969], [2.392, 2.009, 23.147], [3.923, 10.8, 17.077], [2.382, 7.503, 21.768], [8.11, 5.964, 17.92], [4.168, 1.628, 21.17], [9.6, 10.188, 18.798], [7.82, 6.496, 19.947], [2.36, 3.052, 21.334], [5.904, 4.982, 22.462], [4.097, 8.277, 18.39], [0.632, 0.671, 22.992], [5.884, 7.502, 21.762], [4.143, 7.154, 23.705], [9.141, 2.425, 19.292], [0.639, 9.591, 24.293], [2.04, 0.57, 13.249], [7.675, 10.903, 19.322], [7.632, 9.594, 24.293], [2.872, 10.171, 19.701], [2.402, 4.979, 22.463], [0.644, 7.151, 23.711], [7.622, 4.004, 20.993], [7.658, 5.966, 21.964], [0.636, 4.044, 20.958], [4.721, 9.732, 11.121], [9.947, 4.728, 18.407], [5.892, 10.074, 22.432], [4.726, 4.804, 18.897], [5.685, 10.296, 19.474], [10.43, 9.226, 16.904], [9.682, 8.163, 19.827], [5.878, 3.043, 21.386], [2.389, 8.405, 23.573], [2.393, 2.681, 15.945], [0.724, 9.293, 20.562], [0.578, 1.571, 21.158], [9.396, 7.498, 21.766], [9.387, 10.069, 22.447], [2.364, 8.114, 19.717], [8.551, 9.469, 16.229], [2.833, 7.169, 15.996], [6.283, 8.979, 17.203], [5.425, 7.452, 15.277], [7.158, 10.023, 16.427], [7.474, 9.491, 13.844], [3.973, 8.394, 11.134], [10.206, 2.713, 17.066], [6.791, 6.933, 14.842], [2.556, 9.579, 13.467], [3.24, 9.613, 14.905], [9.25, 3.375, 18.054], [3.092, 8.332, 12.436], [7.876, 3.842, 17.576], [1.533, 6.687, 15.375], [7.648, 6.44, 16.0], [7.511, 7.937, 13.962], [0.383, 7.639, 15.64], [0.453, 10.401, 15.304], [6.599, 10.241, 15.02], [10.514, 9.859, 13.972], [1.68, 6.467, 13.805]]}, "run_times": ["melt and quench of 2 cells with the learned potential PET-MAD, 64 runs (166 atoms): 2,256 to 5,092 s each on 4 vCPUs (AMD EPYC, Intel Xeon).", "r²SCAN relaxation, 126 runs (166 atoms): 120 to 810 s each on 16 vCPUs (AMD EPYC, Intel Xeon).", "HSE06 single point, 4 runs (166 atoms): 592 to 668 s each on 16 vCPUs (AMD EPYC, Intel Xeon)."]}